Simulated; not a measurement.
{"formula": "HfAuGa", "space_group": "P-6m2", "property": "relaxed structure and formation energy", "method": {"name": "r²SCAN", "program": "our DFT code", "known_error": "On alloys and other crystals with few anions or none in our tests, it missed measured formation enthalpies by 0.05 eV per atom and volumes by 1.5% on average. Its competing phases and elements may have used one too. Put on one zero, their energies agreed within 0.13 meV per atom in nine of ten, but about one magnetic run in fifty ended in another state."}, "notes": ["A learned potential took the relaxation's first steps, and DFT finished it. No distortion of lower symmetry was looked for, except any that an order of spins or orbitals brings, so the crystal may be unstable against one.", "The values with spin–orbit coupling rest on a further run, with no atom moved. All the others leave it out. In our tests on six compounds, our DFT code and VASP differed by 0.01 eV per atom on average in the coupling's effect on the formation energy.", "The hull is built from a list of measured and predicted phases of these elements, in the same method. Most of those were relaxed by a learned potential and then loosely by DFT, which in a few left the potential's cell as it was.", "In our tests the cohesive energies of 22 transition metals missed by 0.4 eV per atom on average, and a compound carries its elements' errors in proportion.", "The states at the Fermi level are averaged over about 0.1 eV.", "A label such as Hf1 counts that element's sites, in the structure's order.", "The formation energy is relative to hcp Hf, fcc Au and α-Ga.", "A real form can lie above another if it is made at high pressure or temperature. DFT can also misrank two forms, as r²SCAN puts rutile above anatase, and hcp Co above bcc."], "structure": {"cell": {"a": 4.323, "c": 6.715}, "sites": [["Hf", "1a", 0, 0, 0], ["Hf", "1b", 0, 0, 0.5], ["Au", "2h", "1/3", "2/3", 0.2114], ["Ga", "2i", "2/3", "1/3", 0.2919]], "relaxed_in": "r²SCAN", "before_relaxation": {"source": "a calculated one from the Materials Project", "space_group": "P-6m2", "cell": {"a": 4.317, "c": 6.707}, "sites": [["Hf", "1a", 0, 0, 0], ["Hf", "1b", 0, 0, 0.5], ["Au", "2h", "1/3", "2/3", 0.2111], ["Ga", "2i", "2/3", "1/3", 0.2921]]}}, "values": {"formation_energy_eV_per_atom": -0.574, "energy_above_hull_meV_per_atom": 12, "cohesive_energy_eV_per_atom": 4.78, "band_gap_eV": 0.0, "states_at_fermi_level_per_eV_per_atom": 0.29, "unenhanced_sommerfeld_coefficient_mJ_per_K2_per_mol_of_atoms": 0.67, "density_g_per_cm3": 13.6, "volume_Å3_per_atom": 18.12, "magnetic_order": "none", "formation_energy_with_spin_orbit_eV_per_atom": -0.607, "band_gap_with_spin_orbit_eV": 0.0, "states_at_fermi_level_with_spin_orbit_per_eV_per_atom": 0.29, "dimensions_of_bonding": 3, "is_polar": false, "nearest_neighbours_Å": {"Au–Ga": 2.55, "Hf–Ga": 2.86, "Hf–Au": 2.87}, "neighbours": {"Hf1": "6 Au at 2.87 Å, 6 Ga at 3.17 Å and 2 Hf at 3.36 Å", "Hf2": "6 Ga at 2.86 Å, 6 Au at 3.16 Å and 2 Hf at 3.36 Å", "Au": "3 Ga at 2.55 Å, 1 Au at 2.84 Å and 6 Hf (3 at 2.87 and 3 at 3.16 Å)", "Ga": "3 Au at 2.55 Å, 1 Ga at 2.79 Å and 6 Hf (3 at 2.86 and 3 at 3.17 Å)"}, "lowest_mixture_of_other_formulas": [{"formula": "HfAu2", "space_group": "I4/mmm", "share_of_atoms": 0.5, "formation_energy_eV_per_atom": -0.596, "structure_is_from": "the Materials Project"}, {"formula": "HfGa2", "space_group": "I4_1/amd", "share_of_atoms": 0.5, "formation_energy_eV_per_atom": -0.501, "structure_is_from": "the Materials Project"}], "energy_above_that_mixture_meV_per_atom": -26}, "notes_on_the_results": {"notes": ["The crystal lies 12 meV per atom above another structure of this formula, one from our own calculations in space group P6_3mc. That structure has a formation energy of −0.586 eV per atom and 18.2 Å³ per atom, and is listed with 6 atoms in its primitive cell. On its own mesh of k-points, that structure's gap is zero in r²SCAN.", "The relaxed crystal is itself among the listed phases, one from the Materials Project, and the Materials Project or the COD lists a sample in its space group.", "No lower state came from starting with parallel spins.", "Its electrons could fill whole bands, but these overlap the next by at least 0.79 eV."]}, "run_times": {"relaxation_and_ground_state": ["Our DFT code, r²SCAN single point, 5 runs (6 atoms): from 9 s (384 k-points, light settings) to 21 s (384 k-points, spin-polarised, light settings) on 4 vCPUs (AMD EPYC), summing to 83 s.", "Our DFT code, r²SCAN relaxation (6 atoms, 486 k-points, 6 steps): 25 s on 4 vCPUs (AMD EPYC).", "Our DFT code, r²SCAN single point with band energies (6 atoms, 486 k-points, bands at 174 k-points): 38 s on 4 vCPUs (AMD EPYC).", "Our DFT code, r²SCAN single point with density of states (6 atoms, 245 k-points, 1,960-point k-mesh for the density of states): 23 s on 4 vCPUs (AMD EPYC).", "Our DFT code, r²SCAN+SOC single point with density of states (6 atoms, 245 k-points, 1,960-point k-mesh for the density of states): 23 s on 16 vCPUs (AMD EPYC).", "Together these used 17 vCPU-minutes."]}}